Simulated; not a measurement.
{"formula": "CdIn2GeAs4", "space_group": "I-42m", "property": "point defect", "of": {"defect": "Sn on In's site"}, "method": {"name": "HSE06 supercell at one k-point, with the atoms held where r²SCAN+rVV10 left them after a search in PBEsol, and corrected for its size", "program": "VASP 6.6.1, with our DFT code for the band gap and the permittivities, and pydefect 0.10.1 for the correction", "known_error": "Twenty donors' levels were 0.13 eV from measured ones on average, but the eight deeper than 0.1 eV were 0.3 off and the worst 1.2."}, "notes": ["Charges from +1 to −1 were calculated, in a supercell of 48 atoms whose images lie 11.2 Å apart. There, at one mean-value k-point, away from Γ, VASP relaxed eight defect structures with PBEsol, and then, with r²SCAN+rVV10, the best at each charge that the defect held. A relaxation stops, often at its first step in the second functional, once it is predicted to gain under 4 meV more in the first or 8 meV in the second, and that gain is counted. One that runs out of steps may have up to 50 meV left. The size correction (after Kumagai and Oba) uses a static permittivity of 15.4 to 15.5 by axis, from our DFT code's perturbation theory with r²SCAN. That functional gives this crystal a direct gap of only 0.16 eV, so the permittivity is a rough one, from a coarse k-mesh that avoids the points of high symmetry.", "A shallow level's depth isn't the hybrid's own, since the model takes its mass and permittivity from the study in r²SCAN."], "caution": "Some of these results are doubtful; see the notes after them.", "values": {"host_band_gap_eV": 0.47, "stable_charges": [1, 0], "transition_levels": [{"charges": "+1/0", "above_valence_band_eV": 0.47, "below_conduction_band_eV": 0.0, "kind": "shallow donor"}]}, "structure": {"cell": {"a": 6.024, "c": 11.69}, "sites": [["Cd", "2a", 0, 0, 0], ["In", "4d", 0, 0.5, 0.25], ["Ge", "2b", 0, 0, 0.5], ["As", "8i", 0.235, 0.235, 0.3811]], "relaxed_in": "r²SCAN+rVV10", "starting_structure": "a calculated one from the Alexandria database"}, "ground_state": {"method": "r²SCAN+rVV10", "program": "our DFT code", "energy_above_hull_meV_per_atom": 6, "magnetic_order": "none"}, "notes_on_the_results": {"notes": ["VASP then ran HSE06 on two of the defect's structures and on the perfect cell, with the atoms held. Those are the states that were stable in r²SCAN or might become so, and the hybrid hasn't tested any other charge. The valence-band top is the perfect cell's highest level, moved by r²SCAN's step from its k-point to the true top, and the gap of 0.5 eV is HSE06's by our DFT code.", "As the Fermi level rises through the gap, the defect's charge goes from +1 to 0. (+1/0) is shallow: no deeper state of its electron was found, and a hydrogen-like model with a calculated band mass of 0.051 free-electron masses binds it by under 0.01 eV. No negative state was found to be stable in the gap.", "Counting from the valence-band top, the study from r²SCAN+rVV10's energies, in the same gap, has (+1/0) shallow, under 0.01 eV from the conduction-band bottom by a hydrogen-like model.", "At a charge of +1, it has 4 As at 2.62 Å, where In had 4 As at 2.63 Å.", "With so narrow a gap in r²SCAN the bands are far from parabolic, so the band mass is rough, and so is a shallow level's depth. Only the nearest neighbours are listed, so longer bonds may be left out.", "The remaining notes are on the crystal's structure and ground state.", "In r²SCAN+rVV10, a gap as narrow as this crystal's is often half the real one, or less."]}, "run_times": {"this_property": ["Our DFT code, r²SCAN single point, 2 runs (8 atoms): 11 s (75 k-points) and 14 s (200 k-points) on 4 vCPUs (AMD EPYC).", "Our DFT code, r²SCAN single point with band energies, 5 runs (8 atoms, 5×5×5 k-mesh): from 8 s (bands at 4 k-points) to 22 s (bands at 70 k-points) on 4 vCPUs (AMD EPYC), summing to 64 s.", "Our DFT code, HSE06 single point (8 atoms, 75 k-points): 41 s on 16 vCPUs (AMD EPYC).", "Our DFT code, HSE06 single point with band energies (8 atoms, 75 k-points, bands at 3 k-points): 69 s on 16 vCPUs (AMD EPYC).", "Our DFT code, r²SCAN DFPT permittivity and Born charges with their ground state (8 atoms, 75 k-points): 11 min on 4 vCPUs (AMD EPYC).", "Our DFT code, r²SCAN DFPT Γ-point phonons with their ground state (8 atoms, 75 k-points): 10 min on 16 vCPUs (AMD EPYC).", "pydefect, finite-size charge corrections, 9 runs: 2 to 3 s each on 4 vCPUs, summing to 19 s.", "Its runs, timed or not, include those on the perfect crystal, and the semilocal search for the defect's structures."]}}